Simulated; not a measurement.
{"formula": "La5Ge2Se2", "space_group": "Cmce", "property": "plasma frequency and Fermi velocity", "method": {"name": "r²SCAN+rVV10", "program": "The DFT code and BoltzTraP2 26.3.1", "known_error": "In our tests on 28 metals, its plasma frequencies missed the measured ones by 13% in the median and were mostly too high, most of all in the magnets Fe and FeSn, at 1.7 and 2.6 times the measured."}, "notes": ["BoltzTraP2 interpolated the bands from 1313 irreducible k-points. The sums over the Fermi surface are at 300 K, without spin–orbit coupling. The plasma frequency is Drude's, unscreened. All electrons are taken to have one mean free path λ, which isn't calculated. Correlations that make electrons heavier are left out."], "structure": {"cell": {"a": 15.27, "b": 8.054, "c": 8.164}, "sites": [["La", "4a", 0, 0, 0], ["La", "16g", 0.1361, 0.1705, 0.3343], ["Ge", "8f", 0, 0.1279, 0.6279], ["Se", "8d", 0.1997, 0, 0]], "relaxed_in": "r²SCAN+rVV10", "starting_structure": "a calculated one from the Alexandria database"}, "values": {"plasma_frequency_eV": 1.87, "rms_fermi_velocity_1e5_m_per_s": 2.59, "resistivity_times_mean_free_path_1e-16_ohm_m2": 38.7, "lowest_plasma_frequency_eV": 1.53, "highest_plasma_frequency_eV": 2.07, "resistivity_times_mean_free_path_along_best_axis_1e-16_ohm_m2": 31.1, "resistivity_times_mean_free_path_along_worst_axis_1e-16_ohm_m2": 53.9}, "ground_state": {"method": "r²SCAN+rVV10", "program": "dft", "energy_above_hull_meV_per_atom": 102, "magnetic_order": "none"}, "notes_on_the_results": {"notes": ["The plasma frequency is 2.07 eV along c, 1.97 along b and 1.53 along a, with a root mean square of 1.87. On their own k-mesh, these sums have 0.56 states per eV and atom at the Fermi level.", "The resistivity times λ is 31.1 × 10⁻¹⁶ Ω m² along c, 37.2 along b and 53.9 along a, with a harmonic mean of 38.7."]}, "run_times": {"this_property": ["r²SCAN+rVV10 single point with band energies, 9 runs (18 atoms, 90 k-points): from 17 s (bands at 84 k-points) to 3.2 min (bands at 320 k-points) on 16 vCPUs, summing to 16 min.", "BoltzTraP2, band interpolation and Boltzmann transport, 5 runs (18 atoms, 10 bands): from 4 s (36 irreducible k-points) to 14 s (1,313 irreducible k-points) on 4 vCPUs (Intel Xeon), summing to 32 s.", "Together these used 4.3 vCPU-hours."]}}